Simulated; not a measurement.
{"formula": "Zn2MoO4(TeO3)", "space_group": "P2_1", "property": "point defect", "of": {"defect": "O vacancy", "site": ["O", "2a", 0.2522, 0.9891, 0.0487]}, "method": {"name": "DD-RSH-CAM supercell at one k-point, with the atoms held where r²SCAN left them after a search in PBEsol, and corrected for its size", "program": "VASP 6.6.1, with our DFT code for the band gap and the permittivities, and pydefect 0.10.1 for the correction", "known_error": "Seven anion vacancies' levels were 0.2 eV from measured ones on average."}, "notes": ["Each charge's spin was chosen at a k-point that splits degenerate levels, and in PBEsol unless another came close there, so a higher one may be the true one.", "The remaining notes are on the crystal's structure and ground state.", "In a wide-gap oxide of Ti, V, Nb, Ta, Mo or W, the gap in r²SCAN is typically 0 to 15% below the measured edge of absorption, by our tests."], "caution": "Some of these results are doubtful; see the notes after them.", "structure": {"cell": {"a": 5.163, "b": 8.43, "c": 7.267, "beta": 99.53}, "sites": [["Zn", "2a", 0.0233, 0, 0.2616], ["Zn", "2a", 0.4476, 0.176, 0.9859], ["Mo", "2a", 0.4227, 0.67, 0.4832], ["Te", "2a", 0.0141, 0.8886, 0.8574], ["O", "2a", 0.1882, 0.346, 0.954], ["O", "2a", 0.2057, 0.6972, 0.8689], ["O", "2a", 0.2212, 0.5204, 0.5522], ["O", "2a", 0.2454, 0.8484, 0.4473], ["O", "2a", 0.2522, 0.9891, 0.0487], ["O", "2a", 0.2872, 0.1935, 0.3453], ["O", "2a", 0.4966, 0.1096, 0.7337]], "relaxed_in": "r²SCAN", "starting_structure": "a measured one from the Crystallography Open Database"}, "values": {"host_band_gap_eV": 6.17, "stable_charges": [2, 0, -2], "further_charges_may_be_stable": true, "transition_levels": [{"charges": "+2/0", "above_valence_band_eV": 3.68, "below_conduction_band_eV": 2.49}, {"charges": "0/-2", "above_valence_band_eV": 5.66, "below_conduction_band_eV": 0.5}]}, "ground_state": {"method": "r²SCAN", "program": "our DFT code", "energy_above_hull_meV_per_atom": 0, "magnetic_order": "none"}, "notes_on_the_results": {"notes": ["Charges from +2 to −2 were calculated, in a supercell of 66 atoms whose images lie 9.6 Å apart. There, at one mean-value k-point, away from Γ, VASP relaxed 16 defect structures with PBEsol, and then, with r²SCAN, the best at each charge that the defect held. A relaxation stops, often at its first step in the second functional, once it is predicted to gain under 4 meV more in the first or 8 meV in the second, and that gain is counted. One that runs out of steps may have up to 50 meV left. The size correction (after Kumagai and Oba) uses a static permittivity of 9.0 to 11.9 by axis. Of three sites it is on the one that is lowest at a charge of +2, by 0.68 and 0.72 eV in PBEsol. Its other charges were started only there, and on another site its levels may differ. Of the seven sites that O has, only three were calculated.", "VASP then ran DD-RSH-CAM on five of the defect's structures and on the perfect cell, with the atoms held. Those are the states that were stable in r²SCAN or might become so, and the hybrid hasn't tested any other charge. The valence-band top is the perfect cell's highest level, moved by r²SCAN's step from its k-point to the true top, and the gap of 6.2 eV is DD-RSH-CAM's by our DFT code. These values leave out spin–orbit coupling, which hardly changes the ground state's gap. DD-RSH-CAM's share of exact exchange falls from 100% at short range to 26% at long range, which is the inverse of the crystal's electronic permittivity, and is half way between at 0.4 Å. Where a band edge is made of d levels whose shell isn't full, DD-RSH-CAM's gap can be far too wide: by 1 to 3 eV in the monoxides from MnO to NiO (Liu et al., 2020, J. Phys.: Condens. Matter 32, 015502). In our tests it is 0.7 eV too wide in TiO₂, whose shell is empty, and in LiCoO₂, whose cobalt has no moment, it is 6.5 eV where HSE06 gives 4.2.", "As the Fermi level rises through the gap, the defect's charge goes from +2 to 0, then −2. (+2/0) lies 3.68 eV above the valence-band top and 2.49 eV below the conduction-band bottom. It takes more than one electron at once (negative U), and there the charge +1 lies 0.17 eV higher. (0/−2) lies 5.66 eV above the valence-band top and 0.50 eV below the conduction-band bottom. It takes more than one electron at once, but there the charge −1 lies 0.03 eV higher, so near that a negative U isn't shown.", "Counting from the valence-band top, the study from r²SCAN's energies, in HSE06's gap of 4.8 eV, has (+2/0) at 2.70 eV. That puts (+2/0) 2.10 eV below HSE06's conduction-band bottom.", "At a charge of +2, its nearest Te (at first 1.90 Å away) moves about 0.4 Å outwards, and its 2 nearest Zn (at first 1.97 to 2.10 Å away) move by 0.1 to 0.9 Å outwards. At a charge of 0, its nearest Te (at first 1.90 Å away) moves about 0.3 Å inwards, and its 2 nearest Zn (at first 1.97 to 2.10 Å away) move by up to 0.3 Å outwards and 0.3 Å inwards. At a charge of −2, with two unpaired electrons and 65% of the atoms' spin on one Mo and one Te, its nearest Te (at first 1.90 Å away) moves about 0.3 Å inwards, and its 2 nearest Zn (at first 1.97 to 2.10 Å away) move by up to 0.2 Å outwards and 0.4 Å inwards.", "At a charge of −1, DD-RSH-CAM leaves a force of 3.2 eV/Å, net of any in the perfect cell, on an atom of a localised state that misses being stable by 0.03 eV, so that state might gain up to some tenths of an eV by relaxing.", "In the study in r²SCAN, the last electron at a charge of −2 is bound hardly more deeply, if at all, than one that traps itself in the perfect crystal, which gains 0.65 eV with its self-interaction avoided. So it may belong or pass to the host, and that charge may not be stable."]}, "run_times": {"this_property": ["Our DFT code, r²SCAN DFPT permittivity and Born charges with their ground state (22 atoms, 36 k-points, further k-points of its own for the field's response): 42 s on 16 vCPUs (Intel Xeon).", "Our DFT code, RPA@r²SCAN dielectric matrix at one q-point with its ground state (22 atoms, 2 k-points, 1,301 empty bands, 150 eV screening cutoff): 55 s on 16 vCPUs (Intel Xeon).", "Our DFT code, DD-RSH-CAM single point (22 atoms, 20 k-points): 2.1 min on 16 vCPUs (Intel Xeon).", "Our DFT code, DD-RSH-CAM's screened stand-in single point with band energies (22 atoms, 20 k-points, bands at 1 k-point): 88 s on 16 vCPUs (AMD EPYC).", "Our DFT code, r²SCAN single point (22 atoms, 36 k-points): 15 s on 4 vCPUs (AMD EPYC).", "Our DFT code, HSE06 single point with band energies (22 atoms, 20 k-points, bands at 1 k-point): 78 s on 16 vCPUs (AMD EPYC).", "Our DFT code, r²SCAN single point with band energies (22 atoms, 72 k-points, bands at 4 k-points): 12 s on 16 vCPUs (AMD EPYC).", "Our DFT code, r²SCAN DFPT Γ-point phonons, permittivity and Born charges with their ground state (22 atoms, 36 k-points, further k-points of its own for the field's response): 92 s on 16 vCPUs (AMD EPYC).", "pydefect, finite-size charge corrections, 21 runs: 2 to 3 s each on 4 vCPUs, summing to 45 s.", "Its runs, timed or not, include those on the perfect crystal, and the semilocal search for the defect's structures."]}}